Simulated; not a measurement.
{"formula": "SiSeS", "space_group": "Ima2", "property": "spin–orbit splittings at the band edges", "method": {"name": "r²SCAN with spin–orbit coupling", "program": "dft", "known_error": "In our tests on 11 semiconductors with no atom heavier than tellurium, r²SCAN's split-off energies were typically 5% under the measured ones (in Carrier and Wei, arXiv:cond-mat/0403409), while its gaps are usually too narrow, and its spin splittings have had only one test against measurement (Sakano et al., arXiv:1205.3005)."}, "notes": ["The bands, and so the gap, were made self-consistent with spin–orbit coupling, with no atom moved.", "Coordinates of k are in the reciprocal axes of the conventional cell.", "The remaining notes are on the crystal's structure and ground state.", "The gap in r²SCAN+rVV10 is typically 20 to 30% too narrow, by our tests."], "values": {"r²SCAN_gap_without_the_coupling_eV": 2.56, "r²SCAN_gap_with_the_coupling_eV": 2.55, "valence_top_at": "near k = (0, 0.56, 0)", "conduction_bottom_at": "near k = (0.07, 0, 1)", "valence_spin_splitting_meV": 27, "conduction_spin_splitting_meV": 3, "conduction_spin_splitting_coefficient_α_eV_Å": "under 0.05"}, "structure": {"cell": {"a": 5.672, "b": 5.731, "c": 9.7}, "sites": [["Si", "4a", 0, 0, 0], ["Se", "4b", 0.25, 0.2289, 0.1238], ["S", "4b", 0.25, 0.6974, 0.383]], "relaxed_in": "r²SCAN+rVV10", "starting_structure": "a calculated one from the Open Quantum Materials Database"}, "ground_state": {"method": "r²SCAN+rVV10", "program": "dft", "energy_above_hull_meV_per_atom": 15, "magnetic_order": "none"}, "notes_on_the_results": {"notes": ["Without the coupling, neither edge is a threefold level that lies clear of the other bands, so no split-off energy is given.", "Spins at the valence edge: the band's two branches lie 27 meV apart, with their spins along [1 0 0]. The edge is a valley away from the k-points at which time reversal makes them meet, so it has no linear coefficient. Of such points the band comes nearest to the edge at the zone-boundary point k = (0, 0.5, 0.5), 61 meV lower, near which its branches part by 2αk, with α of 0.08 eV Å roughly along [0 3 −2], under 0.05 along [1 0 0], and next to nothing at right angles to both.", "Spins at the conduction edge: the band's two branches lie 3.2 meV apart. The edge lies 0.077 Å⁻¹ from the zone-boundary point k = (0, 0, 1), where time reversal makes them meet, and under 1 meV lower than the band there. Near that point they have no splitting that is linear in k, or one with a coefficient under 0.05 eV Å. The fit gives about 0.022, which is too small to be resolved here."]}, "run_times": {"this_property": ["r²SCAN single point, 2 runs (6 atoms): 5 s (72 k-points) and 15 s (245 k-points) on 4 vCPUs (AMD EPYC).", "r²SCAN single point with band energies, 2 runs (6 atoms, 72 k-points): 11 s (bands at 11 k-points) and 18 s (bands at 78 k-points) on 4 vCPUs (AMD EPYC).", "r²SCAN+SOC single point with band energies (6 atoms, 72 k-points, with a search for the band edges over many further k-points): 19 s on 16 vCPUs (AMD EPYC).", "Together these used 8.3 vCPU-minutes."]}}